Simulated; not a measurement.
{"formula": "TiV2MoO6", "space_group": "R3", "property": "refractive index and optical absorption", "method": {"name": "r²SCAN+U by independent particles, moved to HSE06's gap, without excitons, local fields, phonons or spin–orbit coupling", "program": "our DFT code", "known_error": "We have no test on magnets, and in our tests on 54 other crystals with direct gaps over 1.2 eV, it missed the refractive index measured below the gap by 3% on average."}, "notes": ["In a magnet one shift for all transitions is crude, and those within an ion's own shell, which colour many such crystals, are missing.", "The onsets share the error of HSE06's gap. In our tests on 44 magnetic insulators of 3d metals, HSE06 missed the measured gap, mostly an edge of absorption, by 0.7 eV on average, and was usually too wide.", "The remaining notes are on the crystal's structure and ground state.", "In r²SCAN+U, our DFT code puts Mo₂O₃, of which our lists have no measured sample, 0.2 eV per Mo below a mixture of Mo and MoO₂, with the metal at its fitted energy. VASP, whose U acts on other orbitals, puts it 0.1 eV above. So the energy of a reaction in which trivalent Mo changes its valence is unsure by a few tenths of an eV per Mo, which can bear on the energy above the hull.", "The gap in r²SCAN+U may be too narrow, but a U on Mo or W can also open a gap in a crystal that is really a metal.", "r²SCAN+U can choose the wrong magnetic order, or give one to a crystal that really has none."], "caution": "Some of these results are doubtful; see the notes after them.", "structure": {"cell": {"a": 5.093, "c": 14.347}, "sites": [["Ti", "3a", 0, 0, 0], ["V", "3a", 0, 0, 0.1951], ["V", "3a", 0, 0, 0.6988], ["Mo", "3a", 0, 0, 0.5029], ["O", "9b", -0.0076, 0.6917, 0.095], ["O", "9b", 0.0157, 0.3219, 0.6038]], "relaxed_in": "r²SCAN+U (U = 1.4 eV on Ti, 1 eV on V and 2.7 eV on Mo)", "starting_structure": "a calculated one from the Alexandria database"}, "values": {"refractive_index_at_long_wavelengths": 2.64, "electronic_permittivity": 6.97, "refractive_index_at_589_nm": 2.3, "refractive_index_at_589_nm_by_polarisation": {"across c": 1.69, "along c": 3.18}, "birefringence_at_long_wavelengths": 0.032, "birefringence_at_589_nm": 1.487, "abbe_number": null, "onset_of_direct_absorption_at_1_per_μm_eV": 1.86, "onset_above_band_gap_eV": 0.26, "onset_of_direct_absorption_at_10_per_μm_eV": 1.86, "direct_absorption_at_589_nm_per_μm": 23, "efficiency_of_an_ideal_solar_cell_0.5_μm_thick_by_direct_absorption_percent": 21.4}, "ground_state": {"method": "r²SCAN+U", "program": "our DFT code", "energy_above_hull_meV_per_atom": 12, "magnetic_order": "antiferromagnetic"}, "notes_on_the_results": {"notes": ["Every transition is moved up by 0.89 eV, which makes the least direct gap 1.86 eV, as in HSE06. The band gap in HSE06 is 1.60 eV, and without phonons nothing is absorbed between the two.", "The transition across r²SCAN+U's least direct gap is weak: its Kane energy 2|p|²/m is 0.03 eV, as a mean over polarisations (0.04 across c and 0.00 along c). No transition at that point up to 3.0 eV higher has a mean Kane energy of 1 eV. But absorption is strong just above that gap, so the transition across the least direct gap doesn't describe the edge.", "Up to 9 eV, the mean ε₂, smoothed, has peaks of 5.5 at 2.0 eV, 6.5 at 2.7 eV, 4.6 at 3.9 eV and 5.5 at 5.9 eV.", "Light of 589 nm lies above the direct gap, so the index there is the real part of a complex one, which we haven't tested and which can change fast with the wavelength. The mean index doesn't rise from 656 nm to 486, where it is 3.71 and 3.22, so it has no Abbe number.", "Sunlight (AM1.5G) offers 25.5 mA/cm² above the band gap of 1.60 eV, of which a film 500 nm thick on a mirror, with no reflection at its front, absorbs 18.0 by direct transitions. With only the radiative loss of a perfect absorber with that gap, a film's efficiency would be 21.4%.", "HSE06 can hold up moments and open a false gap in a compound of a 4d or 5d metal that is really a metal, as many ruthenates and molybdates are.", "The remaining notes are on the crystal's structure and ground state.", "The lowest calculated mixture of competing phases rests on the fitted energy of Mo, with which that metal's compounds are usually off by 0.1 eV for each of its atoms, and seldom by over 0.3. Alloys and other metal-rich compounds of Mo are left out in r²SCAN+U, and one of them might lower the mixture."]}, "run_times": {"this_property": ["Our DFT code, HSE06 single point with band energies (20 atoms, 32 k-points, bands at 2 k-points, spin-polarised): 58 s on 16 vCPUs (AMD EPYC).", "Our DFT code, r²SCAN+U single point with independent-particle optics, 2 runs (20 atoms, 242 k-points, spin-polarised): 77 s (1 k-point for the optics, 65 empty bands) and 28 min (91 empty bands) on 16 vCPUs (AMD EPYC).", "Together these used 8.1 vCPU-hours."]}}